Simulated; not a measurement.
{"formula": "Sc4S", "space_group": "R-3m", "property": "Bader charges", "method": {"name": "r²SCAN, with Bader's analysis of the density", "program": "our DFT code", "known_error": "In our tests on over 100 crystals, our DFT code's and VASP's mean charges of an element differed by 0.01 e in the median, and by about 0.3 e at most, in perchlorates, where our DFT code's match a calculation with all the electrons."}, "notes": ["Sites are numbered by element in the order of the structure's list, and are given only where an element's atoms differ by 0.05 e or more.", "A Bader charge is not an oxidation state: in a salt it's usually smaller, and in an alloy it also counts how the atoms share the space.", "Our own script averages the atoms' charges, and gives any maximum of the density on a bond between two like atoms of a non-metal or metalloid to those atoms.", "Electrons between the atoms, as in an electride, count as an atom's unless the density has a maximum there.", "The remaining notes are on the crystal's structure and ground state.", "r²SCAN can give a metal moments that are too large, or that the real one lacks, and can choose the wrong order."], "values": {"mean_charges_e": {"Sc": 0.41, "S": -1.66}, "charges_of_unlike_sites_e": {"Sc1": 0.0, "Sc2": 0.83}, "mean_basin_volumes_Å3": {"Sc": 22.7, "S": 23.3}}, "structure": {"cell": {"a": 3.438, "c": 33.465}, "sites": [["Sc", "6c", 0, 0, 0.2056], ["Sc", "6c", 0, 0, 0.381], ["S", "3a", 0, 0, 0]], "relaxed_in": "r²SCAN", "starting_structure": "a calculated one from the Alexandria database"}, "ground_state": {"method": "r²SCAN", "program": "our DFT code", "energy_above_hull_meV_per_atom": 63, "magnetic_order": "antiferromagnetic"}, "run_times": {"this_property": ["Our DFT code, r²SCAN single point with Bader charges (10 atoms, 392 k-points, spin-polarised): 38 s on 16 vCPUs (AMD EPYC)."]}}